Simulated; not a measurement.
{"formula": "ScTaPd2Sn2", "space_group": "Pmn2_1", "property": "elastic stiffness", "method": {"name": "r²SCAN, from the stresses under strains of about 1% with the atoms relaxed, at 0 K", "program": "dft", "known_error": "In our tests of r²SCAN on semiconductors and insulators without moments, the bulk modulus was typically 6% from the measured one (167 crystals), and the shear modulus 4%, mostly too high (57). The strained cells have tetrahedra with Blöchl's correction."}, "notes": ["The constants are the independent ones, in Voigt's notation, with x along a and y in the plane of a and b.", "The first three moduli are a polycrystal's, as Hill's means of Reuss's and Voigt's bounds, and they give the sound speeds and the Debye temperature. The hydrostatic bulk modulus is a single crystal's, in the limit of zero pressure. The minimum conductivity is Cahill's estimate of what vibrations alone would carry in the same solid fully disordered, at high temperature, and isn't the crystal's.", "An elastically stable crystal can still have unstable vibrations.", "The values leave out spin–orbit coupling.", "The remaining notes are on the crystal's structure and ground state.", "In an intermetallic compound, boride, carbide or silicide of a transition metal, the gap in r²SCAN can be too wide as well as too narrow."], "structure": {"cell": {"a": 4.423, "b": 8.884, "c": 6.28}, "sites": [["Sc", "2a", 0, 0.1214, 0], ["Ta", "2a", 0, 0.6263, 0.007], ["Pd", "2a", 0, 0.3852, 0.2633], ["Pd", "2a", 0, 0.8645, 0.2451], ["Sn", "2a", 0, 0.1256, 0.4949], ["Sn", "2a", 0, 0.6267, 0.5126]], "relaxed_in": "r²SCAN", "starting_structure": "a calculated one from the Open Quantum Materials Database"}, "values": {"bulk_modulus_GPa": 129, "shear_modulus_GPa": 58.6, "young_modulus_GPa": 153, "poisson_ratio": 0.3, "elastically_stable": true, "elastic_constants_GPa": {"C11": 214, "C12": 77.3, "C13": 98.7, "C22": 211, "C23": 98.0, "C33": 191, "C44": 68.8, "C55": 68.8, "C66": 46.5}, "density_g_per_cm3": 9.1, "hydrostatic_bulk_modulus_GPa": 129, "bulk_modulus_bounds_GPa": [129, 129], "shear_modulus_bounds_GPa": [57.6, 59.6], "universal_anisotropy_index": 0.18, "bulk_over_shear_modulus": 2.21, "young_moduli_along_x_y_z_GPa": [159, 156, 125], "linear_compressibilities_along_x_y_z_per_TPa": [2.53, 2.62, 2.58], "longitudinal_sound_speed_km_per_s": 4.78, "transverse_sound_speed_km_per_s": 2.54, "mean_sound_speed_km_per_s": 2.84, "debye_temperature_K": 308, "minimum_lattice_thermal_conductivity_W_per_m_K": 0.73}, "ground_state": {"method": "r²SCAN", "program": "dft", "energy_above_hull_meV_per_atom": 9, "magnetic_order": "none"}, "run_times": {"this_property": ["r²SCAN relaxation in a fixed cell for the elastic constants, 6 runs (12 atoms, 1,320 k-points): from 68 s (5 steps) to 99 s (4 steps) on 16 vCPUs (AMD EPYC), summing to 8.4 min."]}}